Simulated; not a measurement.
{"formula": "Ra2LuRuO6", "space_group": "Fm-3m", "property": "refractive index and optical absorption", "method": {"name": "r²SCAN by independent particles, moved to HSE06's gap, without excitons, local fields, phonons or spin–orbit coupling", "program": "dft", "known_error": "We have no test on magnets, and in our tests on 54 other crystals with direct gaps over 1.2 eV, it missed the refractive index measured below the gap by 3% on average."}, "notes": ["Spin–orbit coupling, which is left out, may change the gap and this spectrum.", "r²SCAN puts lutetium's filled 4f level too high, so it may form the valence top here or mix into it, where a real crystal's doesn't.", "The onsets share the error of HSE06's gap. In our one test on a magnet of a 4d or 5d metal HSE06's gap was about 2 eV wider than the measured one, and in 44 magnetic insulators of 3d metals it missed by 0.7 eV on average.", "The remaining notes are on the crystal's structure and ground state.", "Nearly all the compounds of Ra from which the hull is built are copies of like elements' compounds, so a missing competing phase is likelier than usual.", "The magnetic orders were compared without spin–orbit coupling, which is strong on Ru, and can change which is lowest.", "r²SCAN can choose the wrong magnetic order, or give one to a crystal that really has none."], "caution": "Some of these results are doubtful; see the notes after them.", "structure": {"cell": {"a": 8.373}, "sites": [["Ra", "8c", 0.25, 0.25, 0.25], ["Lu", "4a", 0, 0, 0], ["Ru", "4b", 0.5, 0.5, 0.5], ["O", "24e", 0.2639, 0, 0]], "relaxed_in": "r²SCAN", "starting_structure": "a guess, made by putting other elements into another crystal's structure, with its cell estimated from like compounds, by learned potentials and a fit to DFT's volumes"}, "values": {"refractive_index_at_long_wavelengths": 2.32, "electronic_permittivity": 5.4, "refractive_index_at_589_nm": 2.5, "abbe_number": null, "onset_of_direct_absorption_at_1_per_μm_eV": 2.79, "onset_above_band_gap_eV": 0.58, "onset_of_direct_absorption_at_10_per_μm_eV": 2.88, "direct_absorption_at_589_nm_per_μm": 0, "efficiency_of_an_ideal_solar_cell_0.5_μm_thick_by_direct_absorption_percent": 7.3}, "ground_state": {"method": "r²SCAN", "program": "dft", "energy_above_hull_meV_per_atom": 0, "magnetic_order": "antiferromagnetic"}, "notes_on_the_results": {"notes": ["Every transition is moved up by 1.23 eV, which makes the least direct gap 2.26 eV, as in HSE06. The band gap in HSE06 is 2.21 eV, and without phonons nothing is absorbed between the two.", "The transition across r²SCAN's least direct gap is weak: its Kane energy 2|p|²/m is 0.02 eV, as a mean over polarisations. That is summed over the 2 transitions within about 0.03 eV of the lowest. The first transition at that point whose mean Kane energy is 1 eV or more lies 0.85 eV higher.", "Direct absorption that is under 1 per μm, but can still matter in a thick piece, begins at the least direct gap of 2.26 eV.", "The polarisations' onsets lie close together: their spread, from where one reaches 1 per μm to where all do, is 0.03 eV.", "Up to 9 eV, the mean ε₂, smoothed by 0.1 eV, has 5 peaks, of which the lowest in energy and the most prominent are 5.1 at 3.0 eV, 6.5 at 4.3 eV, 4.3 at 6.3 eV and 6.8 at 8.6 eV.", "The mean index rises by 0.2302 from 656 to 486 nm, for an Abbe number of 6.5, which doesn't count, since the crystal absorbs at or near those wavelengths.", "Sunlight (AM1.5G) offers 10.4 mA/cm² above the band gap of 2.21 eV, of which a film 500 nm thick on a mirror, with no reflection at its front, absorbs 4.2. With only the radiative loss of a perfect absorber with that gap, a film's efficiency would be 7.3%. That is as uncertain as the absorption near the edge.", "The shift exceeds the gap that it corrects, so the strength of the absorption near the edge is uncertain. Where that absorption is strong, the index is uncertain too, even at long wavelengths. In a magnet one shift for all transitions is crude, and those within an ion's own shell, which colour many such crystals, are missing. Its magnetic order, with its orbitals, has less symmetry than the given structure, and so adds to any difference between polarisations. Domains, or warmth, would average that part out.", "The order of its spins splits polarisations that the given structure makes alike, so the spread of the onsets is unsure, and the birefringence may owe something to that order.", "The remaining notes are on the crystal's structure and ground state.", "Without a U, the gap in r²SCAN of a compound with moments on an open d shell can be several times too narrow."]}, "run_times": {"this_property": ["HSE06 single point with band energies (20 atoms, 18 k-points, bands at 4 k-points, spin-polarised): 31 s on 32 vCPUs (Intel Xeon).", "r²SCAN single point with independent-particle optics, 2 runs (20 atoms, 150 k-points, spin-polarised): 37 s (1 k-point for the optics, 67 empty bands) and 18 min (102 empty bands, k·p interpolation between the k-points) on 16 vCPUs (Intel Xeon).", "Together these used 5.1 vCPU-hours."]}}